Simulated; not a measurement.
{"formula": "CsPb2MnBr8", "space_group": "P-1", "property": "band gap", "method": {"name": "HSE06, without phonons or spin–orbit coupling", "program": "dft", "known_error": "In our tests HSE06 and r²SCAN disagreed on which magnets are half-metals, as on Co₂MnSi and Co₂FeSi, and we have no test of one spin's gap against measurement."}, "notes": ["HSE06 exaggerates a metal's splitting of the spins, and can make a half-metal of one that really has no such gap, or no moments.", "The calculation keeps the crystal's symmetry, so it could miss a gap that needs orbitals or charges to order, or atoms to pair.", "The remaining notes are on the crystal's structure and ground state.", "r²SCAN+U+rVV10 can choose the wrong magnetic order, or give one to a crystal that really has none."], "caution": "The crystal's structure or ground state is in some doubt; see the notes after the results.", "structure": {"cell": {"a": 7.012, "b": 7.069, "c": 8.407, "alpha": 72.07, "beta": 87.49, "gamma": 87.43}, "sites": [["Cs", "1a", 0, 0, 0], ["Pb", "2i", 0.4566, 0.5151, 0.7378], ["Mn", "1g", 0, 0.5, 0.5], ["Br", "2i", 0.0238, 0.5497, 0.7938], ["Br", "2i", 0.2626, 0.2226, 0.578], ["Br", "2i", 0.2482, 0.766, 0.3874], ["Br", "2i", 0.4863, 0.2154, 0.0625]], "relaxed_in": "r²SCAN+U+rVV10 (U = 1.7 eV on Mn)", "starting_structure": "a calculated one from the Alexandria database"}, "values": {"band_gap_eV": 0.0, "gap_of_one_spin_eV": 3.94, "sizes_of_the_largest_moments_within_atomic_spheres_μB": {"Mn": 4.09, "Br": 0.1}}, "ground_state": {"method": "r²SCAN+U+rVV10", "program": "dft", "energy_above_hull_meV_per_atom": 46, "band_gap_eV": 0.0, "band_gap_with_spin_orbit_eV": 0.0, "magnetic_order": "ferromagnetic", "kind_of_order_is_decided_in_this_method": false}, "notes_on_the_results": {"notes": ["It is a half-metal in HSE06: the minority spin has a gap of 3.94 eV, with the Fermi level about 0.6 eV above the gap's lower edge.", "In r²SCAN+U+rVV10 it is a half-metal too.", "The remaining notes are on the crystal's structure and ground state.", "The magnetic order is undecided, since the lowest states are too close to rank with confidence.", "The ground state's Fermi level lies about 0.4 eV below a gap of about 2.7 eV, with 1 hole between them for every 12 atoms.", "The crystal comes out as a metal with its U, which suits insulators: a U favours moments, and an order of charges or orbitals that would open a gap can be missed."]}, "run_times": {"this_property": ["HSE06 single point with band energies, 2 runs (12 atoms, 48 k-points, bands at 9 k-points, spin-polarised): 61 to 69 s each on 32 vCPUs (Intel Xeon).", "PBEsol+U single point, 2 runs (12 atoms, 8 k-points, spin-polarised): 21 to 22 s each on 4 vCPUs (Intel Xeon).", "PBEsol+U search for the lowest filling of the orbitals (12 atoms, 8 k-points, spin-polarised, light settings): 18 s on 4 vCPUs (Intel Xeon).", "Together these used 73 vCPU-minutes."]}}